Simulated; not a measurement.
{"formula": "TiNi4Cu", "space_group": "F-43m", "property": "electric field gradients and quadrupole couplings", "method": {"name": "r²SCAN", "program": "our DFT code", "known_error": "In our tests on 74 crystals, 83 quadrupole couplings of various elements lay typically 10% from the measured ones, and within 25% four times in five, though small ones can be far off."}, "notes": ["The gradients are for atoms at rest. Vzz is the tensor's principal value of largest size. A coupling is the size of eQVzz/h, for the isotope's tabulated quadrupole moment Q (Stone, IAEA, INDC(NDS)-0833, 2021).", "The gradient at Ni is less sure than the known error says. In our repeats of gradients over 0.3 × 10²¹ V/m² that passed our other checks, our DFT code's and VASP's sizes differed by over a quarter at 17 of 48 sites of Ni and 12 of 44 of Ir, against 4% of all others."], "values": {"sites": {"Ti": {"Vzz_1e21_V_per_m2": 0.0}, "Ni": {"Vzz_1e21_V_per_m2": -2.03, "asymmetry": 0.0, "Vzz_axis": "along ⟨111⟩", "isotope": "61Ni", "quadrupole_coupling_size_MHz": 7.95, "highest_NQR_line_MHz": 3.97}, "Cu": {"Vzz_1e21_V_per_m2": 0.0}}}, "structure": {"cell": {"a": 6.53}, "sites": [["Ti", "4a", 0, 0, 0], ["Ni", "16e", 0.6244, 0.6244, 0.6244], ["Cu", "4c", 0.25, 0.25, 0.25]], "relaxed_in": "r²SCAN", "starting_structure": "a calculated one from the Alexandria database"}, "ground_state": {"method": "r²SCAN", "program": "our DFT code", "energy_above_hull_meV_per_atom": 79, "magnetic_order": "none"}, "notes_on_the_results": {"notes": ["Among the atoms of Ni, Vzz lies along 4 different directions.", "By Löwdin's projections, Ni's d orbitals hold 8.86 electrons, and dxy + dx²−y² − (dxz + dyz)/2 − dz² is +0.09, with z along the axis of Vzz. These counts move charge from anions to cations, so they compare only between sites with like neighbours, and to about 0.03 electron. A positive imbalance makes Vzz more positive, but uneven p orbitals, which aren't counted, often outweigh it."]}, "run_times": {"this_property": ["Our DFT code, r²SCAN single point with electric field gradients, 2 runs (6 atoms): 20 s (14×14×14 k-mesh) and 58 s (18×18×18 k-mesh) on 4 vCPUs (Intel Xeon).", "Our DFT code, r²SCAN single point (6 atoms, 11×11×11 k-mesh): 24 s on 4 vCPUs (Intel Xeon).", "Together these used 6.8 vCPU-minutes."]}}